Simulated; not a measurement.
{"formula": "ScPd6Zn5", "space_group": "Cmmm", "property": "Bader charges", "method": {"name": "r²SCAN, with Bader's analysis of the density", "program": "our DFT code", "known_error": "In our tests on over 100 crystals, our DFT code's and VASP's mean charges of an element differed by 0.01 e in the median, and by about 0.3 e at most, in perchlorates, where our DFT code's match a calculation with all the electrons."}, "notes": ["Sites are numbered by element in the order of the structure's list, and are given only where an element's atoms differ by 0.05 e or more.", "A Bader charge is not an oxidation state: in a salt it's usually smaller, and in an alloy it also counts how the atoms share the space.", "Our own script averages the atoms' charges, and gives any maximum of the density on a bond between two like atoms of a non-metal or metalloid to those atoms.", "Electrons between the atoms, as in an electride, count as an atom's unless the density has a maximum there."], "values": {"mean_charges_e": {"Sc": 1.63, "Pd": -0.6, "Zn": 0.39}, "charges_of_unlike_sites_e": {"Pd1": -0.67, "Pd2": -0.56, "Zn1": 0.43, "Zn2": 0.32, "Zn3": 0.44}, "mean_basin_volumes_Å3": {"Sc": 9.7, "Pd": 17.5, "Zn": 11.8}}, "structure": {"cell": {"a": 4.081, "b": 12.284, "c": 6.936}, "sites": [["Sc", "2a", 0, 0, 0], ["Pd", "4l", 0, 0.5, 0.2569], ["Pd", "8n", 0, 0.1687, 0.2573], ["Zn", "2d", 0, 0, 0.5], ["Zn", "4i", 0, 0.3287, 0], ["Zn", "4j", 0, 0.3359, 0.5]], "relaxed_in": "r²SCAN", "starting_structure": "a calculated one from the Alexandria database"}, "ground_state": {"method": "r²SCAN", "program": "our DFT code", "energy_above_hull_meV_per_atom": 6, "magnetic_order": "none"}, "run_times": {"this_property": ["Our DFT code, r²SCAN single point with Bader charges (12 atoms, 480 k-points): 53 s on 4 vCPUs (AMD EPYC)."]}}